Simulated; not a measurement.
{"formula": "Bi2Te3", "space_group": "R-3m", "property": "a dopant's or impurity's charge states, levels and formation energy", "of": {"defect": "interstitial Co"}, "series": ["Guests between the atoms in Bi2Te3 (R-3m)", "Co between the atoms in different crystals"], "results": {"r²SCAN+rVV10": {"method": {"name": "r²SCAN+rVV10 supercell at one k-point, searched from several starting structures in PBEsol, corrected for its size, and set against HSE06's band edges, with the energies of the states that are stable or nearly so from a larger supercell of 95 atoms at four k-points", "program": "VASP 6.6.1 for the supercells and the alignment of the band edges, and our DFT code for the host's permittivities, gap in HSE06 and competing phases, with our own scripts for the search, the relaxations and the size correction", "known_error": "As it's run here, against 10 measured levels of interstitials (all in Si or Ge), this method was 0.08 eV off on average, or 7% of the gap (18% at worst), where guessing mid-gap is 27% off. Any that it didn't find in the gap (2) count as at its edge. That passed our mark. For impurities of all sorts it missed our pass mark in Ge, since it lacked over a fifth of the levels and it often mistook the change from one guest to another: 29 levels were 24% of the gap off on average, and mostly too high. The tests of the method as it's run here weren't blind: the calculation, and our rules for which values count, were refined after results on those cases had been seen, though nothing was fitted to them. Formation energies were checked only for 8 interstitial 3d metals in Si, and were 0.43 eV (16%) from measured ones on average, and mostly too low.", "formation_energies": "They are VASP's, all lowered by 0.03 eV, which is our DFT code's difference from it on single points at a charge of +1, each with its own elements. That is because VASP's PAW files here are lighter."}, "values": {"host_band_gap_in_HSE06_eV": 0.84, "stable_charges": [2, 1, 0], "further_charges_may_be_stable": true, "transition_levels": [{"charges": "+2/+1", "above_valence_band_eV": 0.3, "below_conduction_band_eV": 0.55}, {"charges": "+1/0", "above_valence_band_eV": null, "below_conduction_band_eV": null}], "formation_energy_with_fermi_level_at_valence_band_top_eV": {"+3": 1.0, "+2": 0.25, "+1": 0.55, "0": null, "-1": 2.55}, "formation_energy_with_fermi_level_in_mid_gap_eV": 0.97, "growth_for_these_energies": {"favours_the_defect": "most", "chemical_potentials_from_elements_at_0_K_eV": {"Co": 0.0}, "in_equilibrium_with": ["elemental Co"]}, "unpaired_electrons": {"+2": 3, "+1": 2}, "capture_of_a_carrier": {"check_of_the_relaxation_energy": {"method": "r²SCAN+rVV10 in VASP, on its own structures, corrected for each cell's size", "in_the_first_supercell_at_one_k_point_eV": 0.2, "in_95_atoms_with_four_k_points_eV": 0.2}, "charge_before": 2, "captures": "electron", "zero_phonon_line_eV": 0.55, "relaxation_energy_eV": 0.2, "mean_phonon_energy_meV": null, "huang_rhys_factor": null, "classical_barrier_to_nonradiative_capture_eV": null, "emission_peak_if_radiative_eV": 0.35, "emission_width_at_300_K_eV": 0.24}}, "bader_charges": {"method": "Bader's partition of r²SCAN+rVV10's density in our DFT code, on VASP's structures and spins, in units of e. They are usually much smaller than formal charges.", "by_the_cell's_charge": {"+2": {"guest": 0.5, "nearest_neighbours": [{"element": "Te", "count": 4, "mean_charge": -0.45, "in_the_perfect_crystal": -0.42}]}, "+1": {"guest": 0.42, "nearest_neighbours": [{"element": "Bi", "count": 2, "mean_charge": 0.75, "in_the_perfect_crystal": 0.75}, {"element": "Te", "count": 6, "mean_charge": -0.44, "in_the_perfect_crystal": -0.42}]}}}, "second_code": {"method": "Our DFT code repeated the stable states in r²SCAN+rVV10 as single points on VASP's structures and spins, with its own PAW files and its own energies of the elements. It then searched each for a lower electronic state, with the spin free and the atoms held. The structures, the band edges, any change in a larger supercell and any hydrogen-like estimate are taken from the first calculation, so those aren't checked.", "levels_above_valence_band": {"(+2/+1)": {"VASP_eV": 0.3, "dft_eV": 0.3, "difference_as_percent_of_the_gap": 0.6}}, "formation_energy_from_the_elements_in_mid_gap": {"VASP_eV": 1.01, "dft_eV": 0.97, "difference_as_percent": -3.2}, "search_by_charge": {"+2": "It found no state more than 0.05 eV lower.", "+1": "It found no state more than 0.05 eV lower."}}}, "HSE06": {"method": {"name": "HSE06 supercell at one k-point, with the atoms relaxed from where r²SCAN+rVV10 left them after a search in PBEsol, and corrected for its size, with r²SCAN+rVV10's changes of energy in a larger supercell of 95 atoms at four k-points", "program": "Our DFT code, after the semilocal runs in VASP 6.6.1, with our own scripts for the search, the relaxations and the size correction", "known_error": "As it's run here, against 9 measured levels of interstitials (all in Si or Ge), this method was 0.13 eV off on average, or 12% of the gap (28% at worst), where guessing mid-gap is 26% off. Any that it didn't find in the gap (2) count as at its edge. That missed our pass mark, since it lacked over a fifth of the levels. It gave no value for 1 more. For impurities of all sorts it missed our pass mark in Ge, since it lacked over a fifth of the levels and it often mistook the change from one guest to another: 30 levels were 24% of the gap off on average, and mostly too high. The tests of the method as it's run here weren't blind: the calculation, and our rules for which values count, were refined after results on those cases had been seen, though nothing was fitted to them."}, "values": {"host_band_gap_eV": 0.86, "stable_charges": [2, 1, 0], "further_charges_may_be_stable": true, "transition_levels": [{"charges": "+2/+1", "above_valence_band_eV": 0.44, "below_conduction_band_eV": 0.42}, {"charges": "+1/0", "above_valence_band_eV": null, "below_conduction_band_eV": null}], "capture_of_a_carrier": {"check_of_the_relaxation_energy": {"method": "r²SCAN+rVV10 in VASP, on its own structures, corrected for each cell's size", "in_the_first_supercell_at_one_k_point_eV": 0.17, "in_95_atoms_with_four_k_points_eV": 0.28}, "doubt": "In r²SCAN+rVV10 a larger supercell with four k-points makes the relaxation energy 65% higher. Neither cell's value is known to be right. This capture's own is the first cell's, so it and the distance, Huang–Rhys factor, barrier and emission that go with it can't be trusted. The zero-phonon line doesn't depend on it.", "charge_before": 1, "captures": "hole", "zero_phonon_line_eV": 0.44, "relaxation_energy_eV": 0.17, "mean_phonon_energy_meV": null, "huang_rhys_factor": null, "classical_barrier_to_nonradiative_capture_eV": null, "emission_peak_if_radiative_eV": null, "emission_width_at_300_K_eV": null}}}, "DD-RSH-CAM": {"method": {"name": "DD-RSH-CAM supercell at one k-point, with the atoms relaxed from where r²SCAN+rVV10 left them after a search in PBEsol, and corrected for its size, with r²SCAN+rVV10's changes of energy in a larger supercell of 95 atoms at four k-points", "program": "Our DFT code, after the semilocal runs in VASP 6.6.1, with our own scripts for the search, the relaxations and the size correction", "known_error": "As it's run here, against 9 measured levels of interstitials (all in Si or Ge), this method was 0.23 eV off on average, or 20% of the gap (54% at worst), and mostly too high, where guessing mid-gap is 26% off. Any that it didn't find in the gap (2) count as at its edge. That missed our pass mark, since it lacked over a fifth of the levels. It gave no value for 1 more. For impurities of all sorts it missed our pass mark in Ge, since it lacked over a fifth of the levels and it often mistook the change from one guest to another: 30 levels were 23% of the gap off on average, and mostly too high. The tests of the method as it's run here weren't blind: the calculation, and our rules for which values count, were refined after results on those cases had been seen, though nothing was fitted to them."}, "values": {"host_band_gap_eV": 0.7, "stable_charges": null, "transition_levels": [{"charges": "+2/+1", "above_valence_band_eV": null, "below_conduction_band_eV": null}, {"charges": "+1/0", "above_valence_band_eV": null, "below_conduction_band_eV": null}]}}}, "formation_energy_from_the_elements_in_mid_gap": {"about": "The guest comes from its element at 0 K, and any atom that it replaces returns to its own, so no compound limits their chemical potentials. The Fermi level is in the middle of HSE06's gap, and each method has its own lowest charge there. The elements have r²SCAN's structures and magnetic orders in each method, but for weak moments and moves worth under 0.05 eV, and any change that r²SCAN found in a larger supercell is added in each, except as the notes on HSE06 say. Unless it's noted otherwise, the r²SCAN and rev-vdW-DF2 values are VASP's, shifted by our DFT code's difference from it on single points in r²SCAN. The HSE06 value comes from the same code and supercells as its levels, with no dispersion forces. The rev-vdW-DF2 value comes from single points in VASP on r²SCAN's structures and spins, at each charge within 0.5 eV of the lowest in r²SCAN. HSE06's and rev-vdW-DF2's formation energies haven't been checked against measurements. The charge in mid-gap is +1 in r²SCAN+rVV10, +2 in HSE06, +1 in rev-vdW-DF2. HSE06's value rests on elemental Co, and a hybrid is poorly suited to a magnetic metal.", "r²SCAN+rVV10": {"program": "VASP, shifted towards our DFT code", "charge": 1, "energy_eV": 0.97}, "HSE06": {"program": "our DFT code", "charge": 2, "energy_eV": 0.11, "by_charge_with_fermi_level_at_valence_band_top_eV": {"+2": -0.75, "+1": -0.31}}, "rev-vdW-DF2": {"program": "VASP, shifted towards our DFT code", "charge": 1, "energy_eV": 1.31}, "agreement": {"on_the_sign": "they agree", "spread_eV": 1.2, "spread_as_percent_of_the_mean_size": 151}}, "explaining_quantities": {"about": "These are for the first supercell, and the charges that came out stable, except those whose energy is only an estimate. Each functional relaxes from the last one's structure, and stops once it's predicted to gain under 8 meV more (16 in r²SCAN, after its first step), so distances may be a few hundredths of an Å off its own minimum, or still the last one's. One k-point can split bonds that should be equal, by as much as 6% for a soft centre in a narrow gap, and so a splitting of that size doesn't show a real distortion. A guest's move off its site may be false too. Orbitals are Kohn–Sham ones at the supercell's one k-point, which misses the band edges, and count from that functional's own valence-band top with no correction for the cell's charge, so they aren't transition levels. The nearest atoms needn't all be bonded.", "host_band_edges_on_r²SCAN+rVV10's_structure_with_the_mean_potentials_aligned": {"r²SCAN+rVV10": {"valence_band_top_eV": 0.0, "conduction_band_bottom_eV": 0.66}, "HSE06": {"valence_band_top_eV": -0.18, "conduction_band_bottom_eV": 0.66}}, "host_static_permittivity_in_r²SCAN_principal_values": [23.5, 102.9, 102.9], "r²SCAN+rVV10": {"moments_and_shares": "within VASP's atomic spheres", "by_charge": {"+2": {"nearest_atoms_Å": {"Te": [2.52, 2.58, 2.59, 2.59]}, "largest_move_of_a_host_atom_Å": 0.28, "the_cell's_moment_μB": 3, "moment_on_the_guest_μB": 2.2, "highest_filled_orbital": {"eV": -0.29, "percent_on_the_guest": 4}, "lowest_empty_orbital": {"eV": 0.4, "percent_on_the_guest": 65}}, "+1": {"nearest_atoms_Å": {"Te": [2.8, 2.81, 2.82, 2.85, 2.86, 2.86], "Bi": [3.23, 3.27]}, "largest_move_of_a_host_atom_Å": 0.1, "the_cell's_moment_μB": 2, "moment_on_the_guest_μB": 1.81, "highest_filled_orbital": {"eV": -0.13, "percent_on_the_guest": 73}, "lowest_empty_orbital": {"eV": 1.07, "percent_on_the_guest": 12}}}}, "HSE06": {"moments_and_shares": "Hirshfeld's and Voronoi's, in our DFT code", "by_charge": {"+2": {"nearest_atoms_Å": {"Te": [2.58, 2.63, 2.65, 2.65]}, "largest_move_of_a_host_atom_Å": 0.39, "the_cell's_moment_μB": 3, "moment_on_the_guest_μB": 2.53, "highest_filled_orbital": {"eV": -0.29, "percent_on_the_guest": 1}, "lowest_empty_orbital": {"eV": 1.26, "percent_on_the_guest": 30}}, "+1": {"nearest_atoms_Å": {"Te": [2.84, 2.85, 2.86, 2.89, 2.89, 2.89], "Bi": [3.23, 3.27]}, "largest_move_of_a_host_atom_Å": 0.07, "the_cell's_moment_μB": 2, "moment_on_the_guest_μB": 1.87, "highest_filled_orbital": {"eV": -0.29, "percent_on_the_guest": 2}, "lowest_empty_orbital": {"eV": 1.39, "percent_on_the_guest": 2}}}}, "DD-RSH-CAM": {"moments_and_shares": "Hirshfeld's and Voronoi's, in our DFT code", "by_charge": {"+2": {"is_settled": false, "nearest_atoms_Å": {"Te": [2.62, 2.68, 2.7, 2.7]}, "largest_move_of_a_host_atom_Å": 0.49, "the_cell's_moment_μB": 3, "moment_on_the_guest_μB": 2.8, "highest_filled_orbital": {"eV": -0.34, "percent_on_the_guest": 0}, "lowest_empty_orbital": {"eV": 1.23, "percent_on_the_guest": 3}}}}}, "structure": {"host": {"relaxed_in": "r²SCAN+rVV10", "relaxed_by": "our DFT code", "cell": {"a": 4.395, "c": 31.38}, "sites": [["Bi", "6c", 0, 0, 0.3984], ["Te", "3a", 0, 0, 0], ["Te", "6c", 0, 0, 0.2137]], "starting_structure": "a measured one from the Crystallography Open Database"}, "defect_in_r²SCAN+rVV10": {"supercell_vectors_Å": [[-10.987, 3.806, 0.0], [-2.197, 6.344, -10.46], [-2.197, -8.881, -10.46]], "the_16_nearest_atoms_from_the_guest_by_charge_Å": {"+2": [["Te", -0.02, -0.03, -2.52], ["Te", 0.06, 2.52, 0.53], ["Te", -2.2, -1.22, 0.61], ["Te", 2.2, -1.23, 0.58], ["Bi", -2.17, 1.35, 2.38], ["Bi", 2.25, 1.25, 2.4], ["Bi", -0.02, -2.58, 2.42], ["Te", -0.01, -0.01, 4.42], ["Bi", -2.31, 1.35, -4.01], ["Bi", 2.29, 1.3, -4.04], ["Bi", -0.05, -2.72, -4.02], ["Te", 2.19, 3.76, -2.26], ["Te", -2.22, 3.76, -2.22], ["Te", 4.36, -0.05, -2.25], ["Te", 2.15, -3.87, -2.24], ["Te", -4.44, -0.03, -2.25]], "+1": [["Te", -0.03, 2.43, -1.39], ["Te", 0.0, -2.42, 1.43], ["Te", 2.09, -1.27, -1.4], ["Te", 2.13, 1.26, 1.41], ["Te", -2.12, 1.27, 1.43], ["Te", -2.17, -1.25, -1.38], ["Bi", -0.03, -0.01, -3.23], ["Bi", 0.0, 0.02, 3.27], ["Te", 4.36, 2.5, -1.39], ["Te", -4.39, -2.49, 1.43], ["Te", 4.42, -2.49, 1.43], ["Te", -4.45, 2.5, -1.4], ["Te", -0.03, -5.13, -1.4], ["Te", 0.0, 5.14, 1.43], ["Bi", 4.37, 0.02, -3.13], ["Bi", 2.21, 3.79, -3.15]]}}}, "notes": {"on all the methods": ["Charges from +4 to −3 were calculated, in a supercell of 50 atoms whose images lie 11.6 Å apart. There, at one mean-value k-point, away from Γ, VASP relaxed 115 defect structures with PBEsol, and then, with r²SCAN+rVV10, the best at each charge that the defect held. A relaxation stops, often at its first step in the second functional, once it is predicted to gain under 4 meV more in the first or 8 meV in the second (16 after its first step), and that gain is counted. One that runs out of steps may have up to 50 meV left. The size correction (after Kumagai and Oba) uses a static permittivity of 23 to 103 by axis. Of the structures in PBEsol, 48 began from random places, at charges of +2, +1, 0 and −1. Where PBEsol left other forms near the best there, the lowest few were relaxed in r²SCAN+rVV10 too. Last, seven in PBEsol began from the best structure of a nearby charge. That stage, with its finds carried to nearby charges, lowered the first supercell's own state by 0.06 eV at −1. Since the first supercell's size can decide between close structures, two more of them, at charges of +2 and +1, were relaxed in r²SCAN+rVV10 in a larger one too. So was one that came of relaxing a winner's structure at a nearby charge in the first supercell, at a charge of +1. For the charge +2 such a structure lies 0.14 eV (16% of HSE06's gap) below the earlier choice there, and 0.04 eV above it in the first supercell. It takes that one's place in both cells. A structure that was replaced didn't go on to the hybrids, in which it could be the lower.", "Only its likeliest places and some random ones were calculated, so a lower one may have been missed.", "A guest that takes a host atom's site, and leaves that atom between the others, can count as this defect too, but the search often misses such forms. The values aren't compared with those of the two as separate defects, which may cost less.", "Only the nearest neighbours are listed, so longer bonds may be left out.", "Every value leaves out spin–orbit coupling, which in r²SCAN+rVV10 narrows the host's gap by 0.60 eV (88%).", "The host was relaxed with its symmetry kept. On a coarser k-mesh that both codes took, VASP's gap with the supercell's PAW files differs from our DFT code's in HSE06 by −0.060 eV (−7.1%), and in DD-RSH-CAM by −0.023 eV (−3.4%). The conduction-band bottom is set by our DFT code's gap, so depths below it from VASP's cells would change by as much against VASP's own.", "DD-RSH-CAM's share of exact exchange comes from the electronic permittivity in r²SCAN, and wasn't made self-consistent. Fitted to the screening in the random-phase approximation on r²SCAN's bands, its inverse range is 1.16 Å⁻¹.", "Spin–orbit coupling closes the host's gap in r²SCAN, or nearly does, and may invert its bands, so that gap's change may understate how far the edges move.", "The search can still miss a lower structure. In 91 settled defects of a random sample, twelve further random starting structures at each charge that they held lowered the least energy at some Fermi level by over 0.1 eV in 11, in r²SCAN's first supercell. The median of those falls was 0.4 eV (17% of the gap), and the largest 1.9 eV. Counting unstable charges too, 27 of 424 states fell by over 0.1 eV. This record's values include no such further random structures.", "At a charge of −1, the stage with random starts replaced the search's earlier state, for a gain of under 0.5 eV. That earlier state didn't go on to any larger supercell or hybrid, where it could be the lower. ", "To scale any error here, 0.1 eV is 12% of this crystal's gap in HSE06. The tests and other runs of ours that the methods' notes cite mostly used earlier builds of the programs."], "on r²SCAN+rVV10": ["Aligned by the mean electrostatic potential, HSE06's valence-band top lies 0.18 eV below r²SCAN+rVV10's, and its conduction-band bottom level with r²SCAN+rVV10's, whose gap is 0.66 eV with the supercell's settings. Unless it is said below, a deep level stays put while those edges move, so its depth changes by that edge's shift.", "With r²SCAN+rVV10, VASP also relaxed the states that are stable or nearly so in a larger supercell, of 95 atoms whose images lie 15.2 Å apart, and corrected them likewise. That changed their energies by −0.13 eV at +2, +0.03 eV at +1, +0.05 eV at 0 and +0.01 eV at −1. In that cell they and the perfect crystal were last relaxed with four k-points in place of one, which by itself changed their energies by up to 0.05 eV. The results include those changes, while the structures and the relaxation that follows a capture are the first cell's. Any other charge takes the change of the nearest one that was repeated, or of that one's earlier structure where the larger cell chose another. Counting from the valence-band top, and with the structures that the larger cell chose, the first cell alone gave (+2/+1) at 0.14 eV; (+1/0) not settled. A still larger cell might move (+2/+1) by up to as much again, either way. For the charge +2 the larger cell seems to have fallen into a lower form. Relaxed again in r²SCAN+rVV10 from HSE06's structure, the first cell reaches a like one, 0.07 eV below its earlier state. So at that charge r²SCAN+rVV10's structure, orbitals and any capture are that form's, as are any single points on it, while its energy is still the larger cell's.", "The level (+1/0) isn't given: a further electron may well be held like the one before it, but this method can't show how deeply. It isn't known whether the defect can turn negative.", "At a charge of +2, with three unpaired electrons and 83% of the atoms' spin on one Co, it has 4 Te at 2.52 to 2.59 Å. At a charge of +1, with two unpaired electrons and 88% of the atoms' spin on one Co, it has 6 Te at 2.80 to 2.86 Å and 2 Bi at 3.23 to 3.27 Å.", "At a charge of −1 it or the atoms near it can rearrange, but the best such structure that was found misses being stable by 0.31 eV where it comes nearest: it has 4 Te at 2.54 to 2.83 Å and 3 Bi at 2.57 to 2.67 Å.", "At a charge of +2 the defect can capture an electron from the conduction-band bottom, which frees 0.55 eV. The atoms then rearrange, by 21.6 amu^½ Å in mass-weighted distance, and give 0.20 eV to phonons, so the emission peaks at 0.35 eV. Of that relaxation, 0.03 eV is the correction for the cell's size, mostly for the ions' polarisation beyond it. The motion and its forces are only those within the cell. An atom moves by 1.5 Å or more, even to the nearest copy of the final structure. Any error in HSE06's gap passes into these energies. One pair of parabolas doesn't describe so long a move, so the phonons' energy, the Huang–Rhys factor and the barrier can't be trusted. This isn't the light of a transition within Co's own d or f shells, which wasn't calculated. In our tests of an earlier version of this method in GaN, emission peaks were 0.15 to 0.9 eV too low, or 4 to 26% of its gap.", "Where Co has a partly filled d or f shell, its levels are less sure, since r²SCAN misplaces such a shell. That near the valence-band top, and at so high a charge, (+2/+1) may not lie in the gap at all, given the error of the correction for the cell's size.", "These further numbers aren't settled. By r²SCAN+rVV10's own states, at +4, +3, +2, +1, 0, −1, −2 and −3, (+1/0) lies 0.27 eV inside the conduction band.", "These numbers aren't settled, and are only for information. With the Fermi level at the valence-band top, the formation energy came out at 1.40 eV or less at a charge of 0. A bound isn't a run's energy, but that of the next charge with a weakly bound carrier added.", "With the Fermi level at the valence-band top, the formation energy is 3.88 eV at a charge of −2 and 5.17 eV at −3. By these runs those charges are never stable, and in a larger cell the defect may not keep them.", "At a charge of +4, where it isn't stable, the last carriers may be the band's own, which only so small a cell holds near the defect.", "The chemical potentials rest on energies at 0 K in r²SCAN+rVV10, by our DFT code, of the elements, the host and any competing phases, each relaxed within its symmetry and searched for lower magnetic states in small cells. Those phases were picked from lists of known and predicted crystals by earlier calculations and learned potentials' estimates, so one may have been missed. Unmeasured cells that seem to be only the host with a little of the guest weren't counted."], "on HSE06": ["Our DFT code then relaxed the perfect cell and ten of the defect's structures in HSE06, on the same lattice but without dispersion forces. The perfect cell's atoms moved by up to 0.03 Å, which gained 0.03 eV, and the defect's structures were given the same moves beforehand. The valence-band top and the gap of 0.86 eV are HSE06's by our DFT code for the crystal's own cell, whose atoms were relaxed likewise, but on a k-mesh and with its symmetry kept. That widened the gap by 0.02 eV.", "At each structure's end our DFT code searched for a lower electronic state, with the net spin free. The atoms were held in that search, so it can miss a state that is lower only once they have moved. At a charge of +3 it found a state 0.79 eV lower, with a net moment of 4.0 μB, which isn't counted, since a carrier is in a band or a wide orbital there, which gains too much by exchange with itself in so small a cell. At a charge of −3 the state that counts is that search's, with opposed moments and no net spin, and lies 0.46 eV below the state with no net spin from which the search began, which is part of its gain on relaxing.", "With r²SCAN+rVV10, VASP also relaxed the states that are stable or nearly so in a larger supercell, of 95 atoms whose images lie 15.2 Å apart, and corrected them likewise. That changed their energies by −0.13 eV at +2, +0.03 eV at +1, +0.05 eV at 0 and +0.01 eV at −1. In that cell they and the perfect crystal were last relaxed with four k-points in place of one, which by itself changed their energies by up to 0.05 eV. HSE06 wasn't run in that cell, and its energies at those charges are given the same changes. A still larger cell might move a level by up to as much again, either way. Any other charge takes the change of the nearest one that was repeated, or of that one's earlier structure where the larger cell chose another. An exception is a charge of +2, where HSE06's energy is changed by −0.06 eV instead. There the larger cell seems to have fallen into a lower form that HSE06's cell already has, and whose gain would otherwise count twice. Relaxed in r²SCAN+rVV10 from HSE06's structure, and corrected likewise, the first cell too ends below its earlier energy, by at least the part that is left out.", "As the Fermi level rises through the gap, the defect's charge goes from +2 to +1, then 0. (+2/+1) lies 0.44 eV above the valence-band top and 0.42 eV below the conduction-band bottom. (+1/0) isn't settled: at a charge of 0, a further electron may well be held like the one before it, but this method can't show by how much. It isn't known whether the defect can turn negative.", "Counting from the valence-band top, the study from r²SCAN+rVV10's energies, in HSE06's gap of 0.84 eV on r²SCAN's structure, has (+2/+1) at 0.30 eV; (+1/0) not settled.", "At a charge of +2, with three unpaired electrons and 84% of the atoms' spin on one Co, it has 4 Te at 2.58 to 2.65 Å. At a charge of +1, with two unpaired electrons and 89% of the atoms' spin on one Co, it has 6 Te at 2.84 to 2.89 Å and 2 Bi at 3.23 to 3.27 Å.", "In HSE06 some of the charge is in a band at a charge of +4, so that state is left out.", "The defect's own relaxation in HSE06 gained 0.02 eV at +3, 0.15 eV at +2, 0.03 eV at +1, 0.01 eV at 0, 0.29 eV at −1, 0.56 eV at −2 and 0.65 eV at −3.", "At a charge of +1 the defect can capture a hole from the valence-band top, which frees 0.44 eV. The atoms then rearrange, by 22.0 amu^½ Å in mass-weighted distance, and give 0.17 eV to phonons. Of that relaxation, 0.10 eV is the correction for the cell's size, mostly for the ions' polarisation beyond it. The motion and its forces are only those within the cell. An atom moves by 1.5 Å or more, even to the nearest copy of the final structure. They relax too little within the cell for the phonons' energy to be told from noise. Any error in HSE06's gap passes into these energies. One pair of parabolas doesn't describe so long a move, so the phonons' energy, the Huang–Rhys factor and the barrier can't be trusted. This isn't the light of a transition within Co's own d or f shells, which wasn't calculated. This hybrid's light, as it's calculated here, wasn't checked against measurement. In r²SCAN+rVV10 a larger supercell with four k-points makes the relaxation energy 65% higher. Neither cell's value is known to be right. This capture's own is the first cell's, so it and the distance, Huang–Rhys factor, barrier and emission that go with it can't be trusted. The zero-phonon line doesn't depend on it.", "Where Co has a partly filled d or f shell, its levels are less sure, since its starting structures and spins come from semilocal functionals, and a hybrid too can misplace such a shell.", "These further numbers aren't settled. By HSE06's own states, at +4, +3, +2, +1, 0, −1, −2 and −3, (+1/0) lies 0.44 eV inside the conduction band. The energy of so spread an electron depends on the cell. At its one k-point, the perfect crystal's lowest empty level lies 0.58 eV above the conduction-band bottom, and the electron gains up to 0.07 eV by exchange with itself."], "on DD-RSH-CAM": ["Our DFT code then relaxed the perfect cell and ten of the defect's structures in DD-RSH-CAM, on the same lattice but without dispersion forces. The perfect cell's atoms hardly moved. The valence-band top and the gap of 0.70 eV are DD-RSH-CAM's by our DFT code for the crystal's own cell, whose atoms were relaxed likewise, but on a k-mesh and with its symmetry kept. That hardly changed the gap. DD-RSH-CAM's share of exact exchange falls from 100% at short range to 4% at long range, which is the inverse of the crystal's electronic permittivity, and is half way between at 0.4 Å.", "At each structure's end our DFT code searched for a lower electronic state, with the net spin free. The atoms were held in that search, so it can miss a state that is lower only once they have moved. At a charge of +3 it found a state 2.91 eV lower, with a net moment of 2.0 μB, which isn't counted, since a carrier is in a band or a wide orbital there, which gains too much by exchange with itself in so small a cell. At a charge of +1 it found a state 0.06 eV lower, with a net moment of 4.0 μB, which isn't counted, since a carrier is in a band or a wide orbital there, which gains too much by exchange with itself in so small a cell. At a charge of 0 the state that counts is that search's, with three unpaired electrons, and lies 0.26 eV below the state with three unpaired electrons from which the search began, which is part of its gain on relaxing. At a charge of −1 the state that counts is that search's, with two unpaired electrons, and lies 0.39 eV below the state with two unpaired electrons from which the search began, which is part of its gain on relaxing. At a charge of −3 the state that counts is that search's, with two unpaired electrons, and lies 2.33 eV below the state with no net spin from which the search began, which is part of its gain on relaxing.", "With r²SCAN+rVV10, VASP also relaxed the states that are stable or nearly so in a larger supercell, of 95 atoms whose images lie 15.2 Å apart, and corrected them likewise. That changed their energies by −0.13 eV at +2, +0.03 eV at +1, +0.05 eV at 0 and +0.01 eV at −1. In that cell they and the perfect crystal were last relaxed with four k-points in place of one, which by itself changed their energies by up to 0.05 eV. DD-RSH-CAM wasn't run in that cell, and its energies at those charges are given the same changes. A still larger cell might move a level by up to as much again, either way. Any other charge takes the change of the nearest one that was repeated, or of that one's earlier structure where the larger cell chose another. An exception is a charge of +2, where DD-RSH-CAM's energy is changed by −0.06 eV instead. There the larger cell seems to have fallen into a lower form that DD-RSH-CAM's cell already has, and whose gain would otherwise count twice. Relaxed in r²SCAN+rVV10 from DD-RSH-CAM's structure, and corrected likewise, the first cell too ends below its earlier energy, by at least the part that is left out.", "As the Fermi level rises through the gap, the defect's charge seems to go from +2 to +1, then 0. (+2/+1) isn't settled: at a charge of +1, a further electron may well be held like the one before it, but this method can't show by how much. (+1/0) isn't settled: at a charge of +1, a further electron may well be held like the one before it, but this method can't show by how much. It isn't known whether the defect can turn negative.", "Counting from the valence-band top, the study from r²SCAN+rVV10's energies, in HSE06's gap of 0.8 eV, has (+2/+1) at 0.30 eV; (+1/0) not settled. That puts (+2/+1) 0.55 eV below HSE06's conduction-band bottom.", "At a charge of +2, with three unpaired electrons and 93% of the atoms' spin on one Co, it has 4 Te at 2.62 to 2.70 Å.", "In DD-RSH-CAM some of the charge is in a band at a charge of +4, so that state is left out.", "The defect's own relaxation in DD-RSH-CAM gained 0.05 eV at +3, 0.36 eV at +2, 0.09 eV at +1, 0.33 eV at 0, 0.72 eV at −1, 0.80 eV at −2 and 2.91 eV at −3.", "Where Co has a partly filled d or f shell, its levels are less sure, since its starting structures and spins come from semilocal functionals, and a hybrid too can misplace such a shell.", "These further numbers aren't settled. By DD-RSH-CAM's own states, at +4, +3, +2, +1, 0, −1, −2 and −3, (+1/0) lies 0.18 eV inside the conduction band, and (+2/+1) lies 0.39 eV inside the conduction band. The energy of so spread an electron depends on the cell. At its one k-point, the perfect crystal's lowest empty level lies 0.57 eV above the conduction-band bottom, and the electron gains up to 0.07 eV by exchange with itself."]}, "run_times": ["HSE06 single point, with a search for lower states, in our DFT code, 2 runs (50 to 51 atoms): 699 to 1,021 s each on 8 vCPUs (AMD EPYC, Intel Xeon).", "HSE06 relaxation, with a search for lower states, in our DFT code, 13 runs (50 to 51 atoms): 866 to 7,907 s each on 8 vCPUs (AMD EPYC, Intel Xeon).", "HSE06 band edges of the host in our DFT code (5 atoms): 69 s on 16 vCPUs (Intel Xeon).", "HSE06 relaxation of the host's own cell in our DFT code (5 atoms): 56 s on 8 vCPUs (Intel Xeon).", "HSE06 band edges of the host in our DFT code (5 atoms): 27 s on 8 vCPUs (Intel Xeon).", "DD-RSH-CAM single point, with a search for lower states, in our DFT code (50 atoms): 1,189 s on 8 vCPUs (Intel Xeon).", "DD-RSH-CAM relaxation, with a search for lower states, in our DFT code, 12 runs (50 to 51 atoms): 533 to 31,414 s each on 8 vCPUs (AMD EPYC, Intel Xeon).", "DD-RSH-CAM band edges of the host in our DFT code (5 atoms): 81 s on 16 vCPUs (Intel Xeon).", "DD-RSH-CAM relaxation of the host's own cell in our DFT code (5 atoms): 15 s on 8 vCPUs (AMD EPYC).", "HSE06 single point of a reference in our DFT code (2 atoms): 239 s on 8 vCPUs (AMD EPYC).", "r²SCAN+rVV10 single point, with a search for lower states, in our DFT code, 3 runs (50 to 51 atoms): 93 to 443 s each on 8 vCPUs (Intel Xeon).", "r²SCAN+rVV10 single point of a reference in our DFT code (2 atoms): 22 s on 8 vCPUs (AMD EPYC)."]}